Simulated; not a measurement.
{"formula": "CsInSnBr6", "space_group": "P312", "property": "effective masses", "method": {"name": "r²SCAN+rVV10 without spin–orbit coupling or phonons, as the bare bands' conductivity masses, averaged over each edge's carriers at 300 K", "program": "The DFT code and BoltzTraP2 26.3.1", "known_error": "We have no test on bands as narrow as its holes', whose masses depend strongly on the functional, and whose real carriers often hop as small polarons, while in our tests the electrons' masses of 12 semiconductors were 8% off HSE06's."}, "notes": ["A carrier's mass is the harmonic mean over directions.", "The distance to the next band is the least at one k-point, among the states within 0.1 eV of the edge.", "A density-of-states mass gives the effective density of states at 300 K, and can lie under the conductivity mass where a band isn't parabolic.", "Spin–orbit coupling on its heavy atoms can change the masses markedly.", "Coordinates of k are in the reciprocal axes of the conventional cell.", "The remaining notes are on the crystal's structure and ground state.", "The gap of a halide in r²SCAN+rVV10 is typically 25 to 35% too narrow, by our tests."], "values": {"electron_mass_mₑ": 1.2, "electron_masses_by_direction_mₑ": {"in the ab plane": 1.3, "along c": 0.93}, "electron_density_of_states_mass_mₑ": 1.1, "effective_density_of_conduction_states_at_300_K_per_cm3": 2.8e+19, "conduction_bottom_at": "Γ", "distance_to_the_next_conduction_band_eV": 1.25, "hole_mass_mₑ": 22, "hole_masses_by_direction_mₑ": {"in the ab plane": 21, "along c": 24}, "hole_density_of_states_mass_mₑ": 20, "effective_density_of_valence_states_at_300_K_per_cm3": 2.2e+21, "valence_top_at": "near k = (0.66, −0.33, 0.33)", "distance_to_the_next_valence_band_eV": 1.13}, "structure": {"cell": {"a": 7.374, "c": 7.767}, "sites": [["Cs", "1a", 0, 0, 0], ["In", "1d", "1/3", "2/3", 0.5], ["Sn", "1f", "2/3", "1/3", 0.5], ["Br", "6l", 0.0291, 0.3828, 0.2949]], "relaxed_in": "r²SCAN+rVV10", "starting_structure": "a calculated one from the Alexandria database"}, "ground_state": {"method": "r²SCAN+rVV10", "program": "dft", "energy_above_hull_meV_per_atom": 70, "magnetic_order": "none"}, "run_times": {"this_property": ["r²SCAN+rVV10 single point with band energies, 3 runs (9 atoms, 3×3×3 k-mesh): from 15 s (bands at 1 k-point) to 21 s (bands at 36 k-points) on 4 vCPUs (Intel Xeon), summing to 54 s.", "r²SCAN+rVV10 single point with band energies, 3 runs (9 atoms, 3×3×3 k-mesh): from 10 s (bands at 124 k-points) to 29 s (bands at 320 k-points) on 16 vCPUs (Intel Xeon), summing to 64 s.", "BoltzTraP2, band interpolation and Boltzmann transport (9 atoms, 2 bands, 144 irreducible k-points): 3 s on 4 vCPUs (AMD EPYC).", "Together these used 21 vCPU-minutes."]}}